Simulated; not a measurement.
{"formula": "Zr3V4Fe2", "space_group": "P-1", "property": "relaxed structure and formation energy", "method": {"name": "r²SCAN", "program": "dft", "known_error": "On magnetic metals in our tests, it missed measured formation enthalpies by 0.08 eV per atom and volumes by 2% on average. Its competing phases and elements may have used any of our builds. Put on one zero, their energies agreed within 0.13 meV per atom in nine of ten, but about one magnetic run in fifty ended in another state."}, "notes": ["A learned potential took the relaxation's first steps, and DFT finished it. No distortion of lower symmetry was looked for, except any that an order of spins or orbitals brings, so the crystal may be unstable against one.", "The hull is built from a list of measured and predicted phases of these elements, in the same method. Most of those were relaxed by a learned potential and then loosely by DFT, which in a few left the potential's cell as it was.", "In our tests the cohesive energies of 22 transition metals missed by 0.4 eV per atom on average, and a compound carries its elements' errors in proportion.", "The states at the Fermi level are averaged over about 0.1 eV.", "A label such as Zr1 counts that element's sites, in the structure's order.", "The formation energy is relative to ω-Zr (lower in r²SCAN than its usual form), bcc V and ferromagnetic bcc Fe.", "Our list of phases has no other structure of this formula, so none was compared.", "The relaxed crystal is itself among the listed phases, one from the Materials Project.", "r²SCAN puts the magnetic metals Cr, Fe and Co too low in energy beside many of their compounds, so one that has been made can seem unstable, most of all where that element is among its competing phases. In our tests, the formation energies of CoSb, Co₂P, Zr₂Co, HfCo₂, FeGe, FeSi and Cr₃Si lay about 0.1 to 0.2 eV per atom above measured ones, but those of Pt's alloys with Cr or Fe (CrPt₃, FePt, FePt₃ and Fe₃Pt) lay about as far below.", "r²SCAN can give a metal moments that are too large, or that the real one lacks, and can choose the wrong order."], "structure": {"cell": {"a": 5.081, "b": 5.1, "c": 12.701, "alpha": 89.01, "beta": 88.48, "gamma": 61.15}, "sites": [["Zr", "2i", 0.0029, 0.4949, 0.1232], ["Zr", "2i", 0.3324, 0.8336, 0.5424], ["Zr", "2i", 0.3336, 0.8388, 0.7929], ["V", "1a", 0, 0, 0], ["V", "1g", 0, 0.5, 0.5], ["V", "2i", 0.1685, 0.1633, 0.3324], ["V", "2i", 0.3316, 0.3372, 0.6675], ["V", "2i", 0.3357, 0.8265, 0.1657], ["Fe", "1d", 0.5, 0, 0], ["Fe", "1e", 0.5, 0.5, 0], ["Fe", "2i", 0.1674, 0.6637, 0.3323]], "relaxed_in": "r²SCAN", "before_relaxation": {"source": "a calculated one from the Materials Project", "space_group": "P-1", "cell": {"a": 5.085, "b": 5.103, "c": 12.704, "alpha": 89.03, "beta": 88.5, "gamma": 61.03}, "sites": [["Zr", "2i", 0.0029, 0.496, 0.1232], ["Zr", "2i", 0.3324, 0.8335, 0.5424], ["Zr", "2i", 0.3335, 0.8373, 0.7928], ["V", "1a", 0, 0, 0], ["V", "1g", 0, 0.5, 0.5], ["V", "2i", 0.1685, 0.1647, 0.3324], ["V", "2i", 0.332, 0.3358, 0.6675], ["V", "2i", 0.3355, 0.8279, 0.1658], ["Fe", "1d", 0.5, 0, 0], ["Fe", "1e", 0.5, 0.5, 0], ["Fe", "2i", 0.1674, 0.6649, 0.3326]]}}, "values": {"formation_energy_eV_per_atom": -0.073, "energy_above_hull_meV_per_atom": 1, "cohesive_energy_eV_per_atom": 5.08, "band_gap_eV": 0.0, "states_at_fermi_level_per_eV_per_atom": 0.79, "unenhanced_sommerfeld_coefficient_mJ_per_K2_per_mol_of_atoms": 1.87, "density_g_per_cm3": 6.79, "volume_Å3_per_atom": 16.01, "magnetic_order": "ferrimagnetic", "kind_of_order_is_decided_in_this_method": true, "net_moment_μB_per_formula_unit": 0.28, "dimensions_of_bonding": 3, "is_polar": false, "nearest_neighbours_Å": {"V–Fe": 2.54, "Fe–Fe": 2.55, "Zr–Fe": 2.95, "Zr–V": 2.95}, "neighbours": {"Zr1": "5 Fe at 2.95 to 3.06 Å, 7 V at 2.97 to 3.04 Å and 4 Zr at 3.10 to 3.17 Å", "Zr2": "9 V at 2.96 to 3.04 Å, 3 Fe (1 at 3.03, 1 at 3.05 and 1 at 3.08 Å) and 4 Zr (1 at 3.09, 2 at 3.17 and 1 at 3.18 Å)", "Zr3": "8 V at 2.95 to 3.05 Å, 4 Fe (3 at 3.03 and 1 at 3.05 Å) and 4 Zr at 3.10 to 3.18 Å", "V1": "4 Fe (2 at 2.54 and 2 at 2.59 Å), 2 V at 2.61 Å and 6 Zr (2 at 2.98, 2 at 2.99 and 2 at 3.00 Å) [icosahedron]", "V2, V3 and V4": "2 Fe at 2.54 to 2.55 Å, 4 V at 2.59 to 2.61 Å and 6 Zr at 2.95 to 3.05 Å [icosahedron]", "V5": "3 Fe (2 at 2.54 and 1 at 2.57 Å), 3 V (1 at 2.60 and 2 at 2.61 Å) and 6 Zr at 2.97 to 3.03 Å [icosahedron]", "Fe1": "4 V at 2.54 Å, 2 Fe at 2.55 Å and 6 Zr (2 at 3.00, 2 at 3.03 and 2 at 3.05 Å) [icosahedron]", "Fe2": "2 Fe at 2.55 Å, 4 V (2 at 2.57 and 2 at 2.59 Å) and 6 Zr (2 at 2.95, 2 at 3.02 and 2 at 3.03 Å) [icosahedron]", "Fe3": "6 V (3 at 2.54 and 3 at 2.55 Å) and 6 Zr at 3.03 to 3.08 Å [icosahedron]"}, "lowest_mixture_of_other_formulas": [{"formula": "V3Fe", "space_group": "P4/mmm", "share_of_atoms": 0.444, "formation_energy_eV_per_atom": -0.085, "structure_is_by_analogy": true}, {"formula": "ZrVFe", "space_group": "Imma", "share_of_atoms": 0.333, "formation_energy_eV_per_atom": -0.107, "structure_is_from": "Alexandria"}, {"formula": "Zr", "share_of_atoms": 0.222}], "energy_above_that_mixture_meV_per_atom": 1}, "run_times": {"relaxation_and_ground_state": ["The learned potential PET-OMat, first guess at the structure, which DFT may not use (18 atoms): 10 s on 4 vCPUs (AMD EPYC).", "r²SCAN single point, 24 runs (18 atoms, spin-polarised): from 98 s (40 k-points) to 45 min (192 k-points, light settings) on 4 vCPUs, summing to 8.9 h.", "r²SCAN single point, 16 runs (18 atoms, 192 k-points, spin-polarised, light settings): 3.8 to 8.6 min each on 32 vCPUs, summing to 95 min.", "r²SCAN single point, 22 runs (18 atoms, 192 k-points, spin-polarised, light settings): 19 s to 4.5 min each on one H100 GPU, summing to 57 min.", "r²SCAN single point, 15 runs (18 atoms, 192 k-points, spin-polarised, light settings): 80 s to 6.5 min each on 16 vCPUs, summing to 62 min.", "r²SCAN relaxation (18 atoms, 192 k-points, spin-polarised, 6 steps): 2.6 min on 16 vCPUs (AMD EPYC).", "r²SCAN single point, 4 runs (18 atoms, 192 k-points, light settings): from 66 s to 6.4 min (spin-polarised) on 4 vCPUs, summing to 15 min.", "r²SCAN single point, 3 runs (18 atoms, 192 k-points, spin-polarised, light settings): 4 s each on one H100 GPU, summing to 12 s.", "r²SCAN single point, 3 runs (18 atoms, spin-polarised): from 36 s to 2.0 min (both of those: 192 k-points, light settings) on 16 vCPUs, summing to 4.1 min.", "r²SCAN single point, with its SCF unconverged, 10 runs (18 atoms, 192 k-points, spin-polarised, light settings): 13 to 71 min each on 4 vCPUs, summing to 6.2 h.", "r²SCAN single point, with its SCF unconverged, 11 runs (18 atoms, 192 k-points, spin-polarised, light settings): 3.1 to 19 min each on 16 vCPUs, summing to 1.7 h.", "r²SCAN single point with band energies (18 atoms, 320 k-points, bands at 220 k-points, spin-polarised): 2.5 min on 16 vCPUs (AMD EPYC).", "r²SCAN single point with band energies (18 atoms, 320 k-points, bands at 219 k-points, spin-polarised): 7 s on one H100 GPU.", "Together these used 159 vCPU-hours and 58 min of an H100."]}}